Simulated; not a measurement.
{"material": "CoAl on Si(110)", "family": "metallic compounds on silicon and germanium", "design": {"semiconductor": "Si", "face": "(110)", "contact": "CoAl"}, "name": "CoAl on Si(110)", "semiconductor": "Si", "semiconductor_face": "(110)", "contact": "CoAl", "contact_structure": "CsCl type", "contact_space_group": "Pm-3m", "spin": "none, so any magnetic order is left out", "terminating_element": null, "segregated_element": null, "method": "Periodic cells of alternating semiconductor and contact, each with two interfaces and its own orientation of the contact, which takes the strain. The learned potential PET-MAD chose each cell's endings and arrangement. Our DFT code then relaxed all but the semiconductor's middle in r²SCAN (PAW, 480 eV). A barrier joins r²SCAN's Fermi level to the bulk's HSE06 band edges through the electrostatic potential in that middle, with spin–orbit coupling in the valence edge. It and the interface energy are means of the cell's two interfaces. The interface energy is against the bulk semiconductor and the strained contact, whose strain energy is the learned potential's, at the chemical potentials given, which are in the middle of any range that is left free, and against the pure element for any added atoms. That with no reservoir has each cell at the potentials that favour it least, of those that the two crystals allow. A relaxation has settled once its forces are under 0.12 eV/Å and the next step promises under 0.03 eV, or once they are under 0.35 eV/Å and two steps have gained under 0.03 eV.", "check_against_measurements": {"summary": "This method failed its comparison with measurements on such contacts. Against published barriers of 12 compound contacts on Si and Ge, half of them sputtered nitrides and most with one reading, it was 0.30 eV off (root mean square). The difference between two contacts was 0.36 eV off, which is worse than the 0.26 eV of predicting none, and had the right sign in only 7 of 18 pairs that differ by 0.2 eV or more. Three of the nitrides, including the worst miss, had an amorphous layer at the interface, which the calculation lacks, but it fails without them too. SiGe and interface energies are unchecked. So these values are this method's, and aren't known to be a real contact's.", "properties": {}}, "notes": ["with one cell, the barrier is that of the arrangement found, and another search could give a different one", "every interface is clean and at 0 K; the search lets the outer 3 to 4 Å of each crystal mix, which for a reactive metal can take up most or all of the contact, as that may be only 11 Å thick", "the search is short and can miss the lowest arrangement, and the barriers have no image lowering or band bending", "the k-mesh is shifted to leave out the zone's centre, so states at a band's very edge aren't sampled; a negative barrier means that the Fermi level lies in the band, and its size is rough", "VASP supplied the band edges' small steps from the k-mesh to the true extrema, and the spin–orbit shift"], "electron_barrier_eV": 0.68, "hole_barrier_eV": 0.44, "hse06_band_gap_eV": 1.12, "interface_energy_J_per_m2": 0.74, "interface_energy_with_no_reservoir_J_per_m2": 1.29, "values_are": "means over the cells", "cells_without_a_result": 0, "barrier_standard_error_eV": 0.14, "barrier_standard_error_is": "from the 0.14 eV by which such a contact's cells usually scatter", "chemical_potentials_against_the_elements_eV": {"Si": 0.0, "Co": -0.54, "Al": -0.54}, "cells": [{"contact_face": "(100)", "contact_strains_percent": [2.1, -3.7], "area_angstrom2": 62.8, "formula": "Al32Co40Si82", "electron_barrier_eV": 0.68, "hole_barrier_eV": 0.44, "interface_energy_J_per_m2": 0.74, "k_mesh": [6, 2, 1], "largest_force_eV_per_angstrom": 0.046, "relaxation_settled": true, "thickest_mixed_layer_angstrom": 0.0, "contact_atoms": 72, "contact_atoms_over_3.6_angstrom_from_the_semiconductors": 40, "structure_from_the_learned_potential": {"lattice_angstrom": [[0.0, 5.44, 0.0], [-11.539, 0.0, 0.0], [4.792, -2.734, 37.671]], "species": ["Co", "Co", "Co", "Co", "Co", "Co", "Co", "Co", "Al", "Al", "Al", "Al", "Al", "Al", "Al", "Al", "Co", "Co", "Co", "Co", "Co", "Co", "Co", "Co", "Si", "Si", "Si", "Si", "Si", "Si", "Si", "Si", "Si", "Si", "Si", "Si", "Si", "Si", "Si", "Si", "Si", "Si", "Si", "Si", "Si", "Si", "Si", "Si", "Si", "Si", "Si", "Si", "Si", "Si", "Si", "Si", "Si", "Si", "Si", "Si", "Si", "Si", "Si", "Si", "Si", "Si", "Si", "Si", "Si", "Si", "Si", "Si", "Si", "Si", "Si", "Si", "Si", "Si", "Si", "Si", "Si", "Si", "Si", "Si", "Si", "Si", "Si", "Si", "Si", "Si", "Si", "Si", "Si", "Si", "Si", "Si", "Si", "Si", "Si", "Si", "Si", "Si", "Si", "Si", "Si", "Si", "Co", "Co", "Co", "Co", "Co", "Co", "Co", "Co", "Al", "Al", "Al", "Al", "Al", "Al", "Al", "Al", "Co", "Co", "Co", "Co", "Co", "Co", "Co", "Co", "Al", "Al", "Al", "Al", "Al", "Al", "Al", "Al", "Co", "Co", "Co", "Co", "Co", "Co", "Co", "Co", "Al", "Al", "Al", "Al", "Al", "Al", "Al", "Al"], "cartesian_positions_angstrom": [[-4.456, 0.683, -16.004], [-10.225, 0.686, -16.003], [-7.338, 0.682, -15.998], [-10.225, 3.406, -16.002], [-4.456, 3.403, -16.001], [-1.568, 0.687, -15.998], [-1.568, 3.408, -15.996], [-7.338, 3.401, -15.994], [-3.025, 4.766, -14.604], [-8.794, 2.043, -14.603], [-0.119, 4.77, -14.603], [-5.889, 2.04, -14.601], [-3.012, 2.047, -14.601], [-8.782, 4.762, -14.6], [-0.122, 2.052, -14.589], [-5.892, 4.757, -14.587], [-1.578, 0.677, -13.095], [-7.344, 0.691, -13.092], [-10.213, 0.678, -13.067], [-4.446, 0.69, -13.067], [-7.359, 3.368, -13.066], [-1.582, 3.441, -13.068], [-4.432, 3.38, -13.023], [-10.212, 3.428, -13.023], [-0.164, 2.063, -11.836], [-5.932, 4.743, -11.832], [-5.899, 2.063, -11.799], [-0.13, 4.753, -11.797], [-8.688, 4.749, -11.794], [-2.914, 2.06, -11.794], [-8.841, 2.051, -11.786], [-3.068, 4.76, -11.787], [-11.546, 0.149, -9.612], [-5.774, 1.227, -9.615], [-7.756, 5.311, -9.61], [-1.986, 1.507, -9.609], [-9.52, 1.432, -9.575], [-3.75, 5.382, -9.575], [-5.762, 2.663, -7.716], [-11.531, 4.146, -7.716], [-9.62, 2.767, -7.669], [-1.904, 2.786, -7.674], [-3.852, 4.046, -7.67], [-7.67, 4.027, -7.677], [-1.914, 1.366, -5.78], [-9.616, 1.363, -5.771], [-5.765, 1.354, -5.764], [0.004, 0.01, -5.761], [-7.686, -0.001, -5.777], [-3.846, 0.003, -5.768], [0.0, 4.08, -3.846], [-7.693, 4.08, -3.846], [-3.846, 4.08, -3.846], [-9.616, 2.72, -3.846], [-5.77, 2.72, -3.846], [-1.923, 2.72, -3.846], [-9.616, 1.36, -1.923], [-5.77, 1.36, -1.923], [-1.923, 1.36, -1.923], [-7.693, 0.0, -1.923], [-3.846, 0.0, -1.923], [0.0, 0.0, -1.923], [-7.693, 4.08, 0.0], [-3.846, 4.08, 0.0], [0.0, 4.08, 0.0], [-5.77, 2.72, 0.0], [-1.923, 2.72, 0.0], [-9.616, 2.72, 0.0], [-5.77, 1.36, 1.923], [-1.923, 1.36, 1.923], [-9.616, 1.36, 1.923], [-3.846, 0.0, 1.923], [0.0, 0.0, 1.923], [-7.693, 0.0, 1.923], [-3.846, 4.08, 3.846], [0.0, 4.08, 3.846], [-7.693, 4.08, 3.846], [-1.923, 2.72, 3.846], [-9.616, 2.72, 3.846], [-5.77, 2.72, 3.846], [-1.928, 1.358, 5.769], [-9.615, 1.35, 5.763], [-5.766, 1.362, 5.779], [0.003, -0.005, 5.779], [-7.697, -0.002, 5.77], [-3.848, 0.006, 5.762], [-7.707, 4.036, 7.668], [-11.526, 4.015, 7.673], [-5.758, 2.778, 7.675], [-1.937, 2.756, 7.669], [-3.846, 4.138, 7.714], [-9.617, 2.652, 7.719], [-7.604, 5.37, 9.574], [-1.836, 1.414, 9.57], [-0.072, 5.291, 9.61], [-5.839, 1.494, 9.609], [-3.86, 0.134, 9.616], [-9.629, 1.208, 9.616], [-6.933, 4.746, 11.786], [-1.165, 2.035, 11.785], [-6.776, 2.048, 11.794], [-1.006, 4.735, 11.793], [-3.993, 4.74, 11.799], [-9.763, 2.043, 11.799], [-9.798, 4.732, 11.832], [-4.028, 2.048, 11.836], [-2.531, 3.415, 13.022], [-8.302, 3.367, 13.023], [-5.446, 3.427, 13.067], [-11.216, 3.354, 13.066], [-8.307, 0.677, 13.069], [-2.537, 0.664, 13.072], [-5.441, 0.663, 13.097], [-11.209, 0.677, 13.096], [-3.984, 2.038, 14.591], [-9.754, 4.744, 14.59], [-6.876, 2.034, 14.602], [-3.981, 4.756, 14.604], [-1.106, 4.748, 14.602], [-9.751, 2.026, 14.603], [-6.887, 4.752, 14.605], [-1.117, 2.03, 14.604], [-5.43, 3.394, 15.997], [-11.2, 3.387, 15.997], [-2.548, 3.392, 16.004], [-8.318, 3.389, 16.004], [-5.431, 0.674, 16.0], [-11.2, 0.668, 16.0], [-2.548, 0.672, 16.006], [-8.318, 0.669, 16.006], [-1.104, 2.03, 17.422], [-9.76, 2.03, 17.423], [-6.873, 2.031, 17.422], [-3.991, 2.032, 17.421], [-1.103, 4.75, 17.422], [-9.761, 4.75, 17.421], [-6.873, 4.752, 17.422], [-3.991, 4.752, 17.423], [-11.201, 0.67, 18.836], [-8.317, 0.67, 18.837], [-5.431, 0.672, 18.836], [-2.547, 0.671, 18.837], [-11.201, 3.39, 18.837], [-8.316, 3.391, 18.838], [-5.431, 3.391, 18.837], [-2.547, 3.39, 18.838], [-1.106, 2.03, 20.252], [-9.758, 2.031, 20.251], [-6.876, 2.032, 20.25], [-3.988, 2.031, 20.252], [-1.106, 4.749, 20.25], [-9.758, 4.75, 20.251], [-6.876, 4.752, 20.252], [-3.988, 4.75, 20.251]]}, "structure_relaxed_in_r2scan": {"lattice_angstrom": [[0.0, 5.44, 0.0], [-11.539, 0.0, 0.0], [4.779, -2.73, 37.661]], "species": ["Co", "Co", "Co", "Co", "Co", "Co", "Co", "Co", "Al", "Al", "Al", "Al", "Al", "Al", "Al", "Al", "Co", "Co", "Co", "Co", "Co", "Co", "Co", "Co", "Si", "Si", "Si", "Si", "Si", "Si", "Si", "Si", "Si", "Si", "Si", "Si", "Si", "Si", "Si", "Si", "Si", "Si", "Si", "Si", "Si", "Si", "Si", "Si", "Si", "Si", "Si", "Si", "Si", "Si", "Si", "Si", "Si", "Si", "Si", "Si", "Si", "Si", "Si", "Si", "Si", "Si", "Si", "Si", "Si", "Si", "Si", "Si", "Si", "Si", "Si", "Si", "Si", "Si", "Si", "Si", "Si", "Si", "Si", "Si", "Si", "Si", "Si", "Si", "Si", "Si", "Si", "Si", "Si", "Si", "Si", "Si", "Si", "Si", "Si", "Si", "Si", "Si", "Si", "Si", "Si", "Si", "Co", "Co", "Co", "Co", "Co", "Co", "Co", "Co", "Al", "Al", "Al", "Al", "Al", "Al", "Al", "Al", "Co", "Co", "Co", "Co", "Co", "Co", "Co", "Co", "Al", "Al", "Al", "Al", "Al", "Al", "Al", "Al", "Co", "Co", "Co", "Co", "Co", "Co", "Co", "Co", "Al", "Al", "Al", "Al", "Al", "Al", "Al", "Al"], "cartesian_positions_angstrom": [[-4.439, 0.682, -15.989], [-10.208, 0.686, -15.989], [-7.317, 0.682, -15.985], [-10.207, 3.409, -15.985], [-4.437, 3.399, -15.984], [-1.548, 0.687, -15.985], [-1.549, 3.41, -15.98], [-7.318, 3.398, -15.98], [-3.006, 4.768, -14.586], [-8.776, 2.04, -14.586], [-0.102, 4.774, -14.584], [-5.871, 2.035, -14.582], [-2.986, 2.041, -14.586], [-8.756, 4.766, -14.586], [-0.103, 2.053, -14.57], [-5.873, 4.754, -14.569], [-1.558, 0.678, -13.095], [-7.326, 0.69, -13.094], [-10.188, 0.678, -13.068], [-4.42, 0.69, -13.068], [-7.342, 3.354, -13.074], [-1.567, 3.454, -13.074], [-4.401, 3.36, -13.052], [-10.176, 3.448, -13.053], [-0.118, 2.088, -11.848], [-5.888, 4.717, -11.849], [-5.877, 2.057, -11.811], [-0.107, 4.755, -11.811], [-8.661, 4.745, -11.801], [-2.889, 2.063, -11.802], [-8.834, 2.059, -11.798], [-3.062, 4.749, -11.797], [-11.582, 0.168, -9.614], [-5.812, 1.201, -9.615], [-7.811, 5.321, -9.597], [-2.04, 1.487, -9.596], [-9.554, 1.454, -9.57], [-3.784, 5.354, -9.57], [-5.786, 2.657, -7.722], [-11.555, 4.148, -7.723], [-9.646, 2.774, -7.663], [-1.922, 2.774, -7.664], [-3.876, 4.032, -7.664], [-7.692, 4.032, -7.666], [-1.926, 1.362, -5.775], [-9.626, 1.363, -5.773], [-5.776, 1.353, -5.766], [-0.006, 0.009, -5.766], [-7.696, 0.0, -5.774], [-3.857, -0.001, -5.772], [0.0, 4.08, -3.846], [-7.693, 4.08, -3.846], [-3.846, 4.08, -3.846], [-9.616, 2.72, -3.846], [-5.77, 2.72, -3.846], [-1.923, 2.72, -3.846], [-9.616, 1.36, -1.923], [-5.77, 1.36, -1.923], [-1.923, 1.36, -1.923], [-7.693, 0.0, -1.923], [-3.846, 0.0, -1.923], [0.0, 0.0, -1.923], [-7.693, 4.08, 0.0], [-3.846, 4.08, 0.0], [0.0, 4.08, 0.0], [-5.77, 2.72, 0.0], [-1.923, 2.72, 0.0], [-9.616, 2.72, 0.0], [-5.77, 1.36, 1.923], [-1.923, 1.36, 1.923], [-9.616, 1.36, 1.923], [-3.846, 0.0, 1.923], [0.0, 0.0, 1.923], [-7.693, 0.0, 1.923], [-3.846, 4.08, 3.846], [0.0, 4.08, 3.846], [-7.693, 4.08, 3.846], [-1.923, 2.72, 3.846], [-9.616, 2.72, 3.846], [-5.77, 2.72, 3.846], [-1.936, 1.362, 5.773], [-9.625, 1.353, 5.767], [-5.776, 1.361, 5.776], [-0.006, -0.001, 5.775], [-7.706, -0.001, 5.771], [-3.855, 0.008, 5.765], [-7.725, 4.031, 7.664], [-11.542, 4.027, 7.666], [-5.772, 2.772, 7.667], [-1.956, 2.768, 7.665], [-3.865, 4.144, 7.721], [-9.635, 2.656, 7.723], [-7.631, 5.354, 9.57], [-1.861, 1.44, 9.57], [-0.115, 5.308, 9.601], [-5.884, 1.486, 9.601], [-3.893, 0.158, 9.615], [-9.662, 1.196, 9.614], [-6.928, 4.741, 11.798], [-1.158, 2.048, 11.798], [-6.754, 2.054, 11.804], [-0.985, 4.734, 11.804], [-3.982, 4.744, 11.812], [-9.752, 2.045, 11.813], [-9.763, 4.707, 11.846], [-3.993, 2.081, 11.848], [-2.505, 3.436, 13.049], [-8.274, 3.352, 13.049], [-5.44, 3.445, 13.08], [-11.21, 3.343, 13.079], [-8.29, 0.68, 13.066], [-2.52, 0.668, 13.066], [-5.428, 0.668, 13.098], [-11.197, 0.68, 13.098], [-3.974, 2.043, 14.571], [-9.744, 4.744, 14.571], [-6.86, 2.032, 14.587], [-3.972, 4.763, 14.585], [-1.09, 4.756, 14.587], [-9.742, 2.025, 14.585], [-6.879, 4.758, 14.588], [-1.109, 2.029, 14.588], [-5.422, 3.399, 15.982], [-11.191, 3.388, 15.981], [-2.54, 3.398, 15.987], [-8.31, 3.389, 15.987], [-5.42, 0.677, 15.986], [-11.19, 0.671, 15.986], [-2.542, 0.676, 15.991], [-8.312, 0.672, 15.991], [-1.097, 2.033, 17.409], [-9.753, 2.032, 17.411], [-6.865, 2.034, 17.409], [-3.983, 2.036, 17.408], [-1.095, 4.753, 17.409], [-9.752, 4.751, 17.408], [-6.867, 4.754, 17.409], [-3.983, 4.755, 17.411], [-11.195, 0.672, 18.83], [-8.31, 0.674, 18.833], [-5.425, 0.675, 18.83], [-2.54, 0.674, 18.833], [-11.195, 3.392, 18.83], [-8.31, 3.394, 18.833], [-5.425, 3.395, 18.83], [-2.54, 3.393, 18.833], [-1.099, 2.031, 20.255], [-9.754, 2.033, 20.254], [-6.868, 2.035, 20.252], [-3.982, 2.034, 20.254], [-1.099, 4.752, 20.252], [-9.752, 4.753, 20.254], [-6.869, 4.756, 20.254], [-3.984, 4.753, 20.254]]}}], "notes_on_the_results": {"notes": ["the search could add or remove atoms at the chemical potentials given, as if from a reservoir, and the interface energy includes what that gained; had the two crystals been their only source, with pure elements left over, the same cells would give 1.29 J/m², or less if those elements reacted in turn"]}, "run_times": ["structure search with the learned potential PET-MAD, 3 runs (101 to 162 atoms): 502 to 789 s each on 16 vCPUs (AMD EPYC, Intel Xeon).", "r²SCAN relaxation in our DFT code (154 atoms): 186 s on 16 vCPUs (AMD EPYC).", "r²SCAN single point in our DFT code (154 atoms): 625 s on 16 vCPUs (AMD EPYC)."]}